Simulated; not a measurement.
{"formula": "FeTiF6", "space_group": "P-1", "property": "vacancy", "of": {"defect": "F vacancy", "charge": 0}, "method": {"name": "r²SCAN+U (U = 2.5 eV on Fe and 1.4 eV on Ti) supercell, relaxed in a fixed cell", "program": "dft", "known_error": ""}, "notes": ["Only the neutral defect was calculated, though in a crystal with a gap a charged one may cost less.", "An element's sites are numbered in the order in which the structure lists them.", "The remaining notes are on the crystal's structure and ground state.", "In our tests on five chlorides and bromides, the gap in r²SCAN with a U was up to 1.5 eV too narrow. We have tested no fluoride, whose gap may be several eV too narrow.", "r²SCAN+U can choose the wrong magnetic order, or give one to a crystal that really has none.", "With a U, an order of the d orbitals can distort a crystal far more than it really does."], "caution": "Some of these results are doubtful; see the notes after them.", "structure": {"cell": {"a": 5.184, "b": 5.191, "c": 5.481, "alpha": 90.61, "beta": 118.04, "gamma": 119.42}, "sites": [["Fe", "1a", 0, 0, 0], ["Ti", "1g", 0, 0.5, 0.5], ["F", "2i", 0.1026, 0.8451, 0.7399], ["F", "2i", 0.1081, 0.7374, 0.267], ["F", "2i", 0.471, 0.6286, 0.7366]], "relaxed_in": "r²SCAN+U (U = 2.5 eV on Fe and 1.4 eV on Ti)", "starting_structure": "a calculated one, made by putting other elements into a structure from the Materials Project or the Crystallography Open Database and relaxing it with the learned potential PET-OMat"}, "values": {"formation_energy_with_its_atom_put_in_its_element_eV": null, "element_as": null, "change_of_net_moment_muB": null}, "ground_state": {"method": "r²SCAN+U", "program": "dft", "energy_above_hull_meV_per_atom": 0, "magnetic_order": "antiferromagnetic"}, "notes_on_the_results": {"notes": ["Those differ slightly, which adds to the error of any difference between the runs, and can by itself fail a check.", "Its energy isn't settled. It changes how the orbitals are filled over 5.1 Å away, so the supercell has left the crystal's state. In a supercell of 64 atoms that repeats every 10.4 Å, the calculation gave 4.79 eV for the vacancy on F2, against F₂'s fitted energy. Relaxed again without the vacancy, the supercell stays 0.07 eV above the undistorted crystal, so the vacancy is set against the undistorted one, with only 0.05 eV taken off for that. The cell's net moment changed by 1.00 μB. A lone vacancy's energy in this crystal may be very different, so nothing here counts as a value. A learned potential (PET-OMat) gave DFT its first guess.", "The remaining notes are on the crystal's structure and ground state.", "The crystal's relaxation began in space group R-3 with 8 atoms in the primitive cell, and didn't keep that symmetry."]}, "run_times": {"this_property": ["The learned potential PET-OMat, relaxations of a supercell with a vacancy (63 atoms, 3 defect positions): 76 s on 16 vCPUs (AMD EPYC).", "r²SCAN+U single point, 3 runs (63 atoms, 8 k-points, spin-polarised): 15 to 51 min each on 16 vCPUs, summing to 89 min.", "r²SCAN+U single point (64 atoms, 3×3×3 k-mesh, spin-polarised): 19 min on 32 vCPUs (AMD EPYC).", "r²SCAN+U relaxation in a fixed cell, 7 runs (8 k-points, spin-polarised): from 5.1 min (63 atoms, 13 steps) to 13 min (63 atoms, 27 steps) on 16 vCPUs (AMD EPYC), summing to 64 min.", "r²SCAN+U relaxation in a fixed cell, with its SCF unconverged, 3 runs (63 atoms, 8 k-points, spin-polarised): from 5.8 min to 20 min (6 steps) on 16 vCPUs (AMD EPYC), summing to 32 min.", "r²SCAN+U relaxation in a fixed cell, 2 runs (63 atoms, 8 k-points, spin-polarised): 50 min (12 steps) and 56 min (9 steps) on 32 vCPUs.", "r²SCAN+U single point (16 atoms, 32 k-points, spin-polarised): 21 s on 4 vCPUs (AMD EPYC).", "r²SCAN+U single point, 4 runs (spin-polarised): from 21 s (16 atoms, 108 k-points) to 3.1 min (63 atoms, 3×3×3 k-mesh) on 16 vCPUs, summing to 6.4 min.", "r²SCAN+U single point, with its SCF unconverged (64 atoms, 3×3×3 k-mesh, spin-polarised): 25 min on 16 vCPUs (AMD EPYC).", "Together these used 125 vCPU-hours.", "Its runs, timed or not, include those on the perfect crystal, but not any shared ones behind its element's energy."]}}